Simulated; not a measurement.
{"formula": "Ag2ZnNiF6", "space_group": "P-1", "property": "Bader charges", "method": {"name": "r²SCAN+U (U = 2.4 eV on Ni), with Bader's analysis of the density", "program": "our DFT code", "known_error": "In our tests on over 100 crystals, our DFT code's and VASP's mean charges of an element differed by 0.01 e in the median, and by about 0.3 e at most, in perchlorates, where our DFT code's match a calculation with all the electrons."}, "notes": ["A Bader charge is not an oxidation state: in a salt it's usually smaller, and in an alloy it also counts how the atoms share the space.", "Our own script averages the atoms' charges, and gives any maximum of the density on a bond between two like atoms of a non-metal or metalloid to those atoms.", "The remaining notes are on the crystal's structure and ground state.", "The crystal's structure is within 0.1 Å of space group C2/m.", "In our tests on five chlorides and bromides, the gap in r²SCAN with a U was up to 1.5 eV too narrow. We have tested no fluoride, whose gap may be several eV too narrow.", "r²SCAN+U can choose the wrong magnetic order, or give one to a crystal that really has none."], "values": {"mean_charges_e": {"Ag": 0.8, "Zn": 1.53, "Ni": 1.5, "F": -0.77}, "mean_basin_volumes_Å3": {"Ag": 17.9, "Zn": 8.2, "Ni": 8.4, "F": 11.7}}, "structure": {"cell": {"a": 5.557, "b": 5.554, "c": 5.568, "alpha": 119.73, "beta": 119.22, "gamma": 90.76}, "sites": [["Ag", "2i", 0.2562, 0.7493, 0.5053], ["Zn", "1a", 0, 0, 0], ["Ni", "1e", 0.5, 0.5, 0], ["F", "2i", 0.163, 0.2585, 0.9193], ["F", "2i", 0.295, 0.2947, 0.5023], ["F", "2i", 0.3016, 0.7993, 0.0005]], "relaxed_in": "r²SCAN+U (U = 2.4 eV on Ni)", "starting_structure": "a calculated one from the Alexandria database"}, "ground_state": {"method": "r²SCAN+U", "program": "our DFT code", "energy_above_hull_meV_per_atom": 2, "magnetic_order": "antiferromagnetic"}, "run_times": {"this_property": ["Our DFT code, r²SCAN+U single point with Bader charges (20 atoms, 196 k-points, spin-polarised): 82 s on 16 vCPUs (AMD EPYC)."]}}